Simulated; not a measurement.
{"formula": "Rh3Se2", "space_group": "C2/c", "property": "orbital make-up of the electronic states", "method": {"name": "r²SCAN, with Löwdin's projections of the states", "program": "our DFT code", "known_error": "In our tests on 61 crystals, our DFT code and VASP agreed within 0.05 eV on a centre and 1 point on a share nine times in ten, but another choice of orbitals often changes a share by 10 to 60% of itself, and typically moves a centre by 0.1 eV, or by 0.3 for an early metal's d and 0.7 for a metal's p."}, "notes": ["Our DFT code projects the states on free atoms' orbitals, made orthogonal by Löwdin's method, and our own script averages over energy, so counts and shares are approximate.", "A shell's centre is the mean energy of the middle 80% of its filled states, over all its element's atoms, and its marks are the means around their 10% and 90% points. Its count includes its share of the bonds, so a formally empty shell has one too.", "Energies are from the Fermi level, and states are counted down to −12 eV, or −17 for Se 4p. A shell may have gaps between its marks, so its centre is a mean and needn't be a level. Weight in a distant band can pull a mark far out, and the centre too.", "Densities of states are of both spins, and are converged to about 5%, except beside narrow peaks and in dips. Those at the Fermi level are averaged over about 0.1 eV, so beside a steep edge they take in its tail.", "The rest of the states lies in shells that aren't named, such as most elements' outer s, or in no orbital, as between the atoms. Most metals' empty p shells aren't projected on, so their neighbours' counts and shares take in part of that weight.", "These states are calculated without spin–orbit coupling, which would split Se 4p."], "values": {"filled_shells": {"Rh 4d": {"electrons_per_atom": 8.2, "centre_eV": -2.57, "lower_mark_eV": -5.6, "upper_mark_eV": -0.8}, "Se 4p": {"electrons_per_atom": 4.1, "centre_eV": -5.25, "lower_mark_eV": -7.0, "upper_mark_eV": -1.5}}, "states_at_the_fermi_level_per_eV_per_atom": 0.65, "mean_states_per_eV_per_atom_in_ranges_from_the_fermi_level": {"−1.5 to 0 eV": 1.09, "−0.3 to 0 eV": 0.67, "0 to 0.3 eV": 0.61, "0 to 1.5 eV": 0.54}, "shares_at_the_fermi_level_percent": {"Rh 4d": 79, "Se 4p": 15, "the rest": 6}, "states_at_the_fermi_level_per_eV_per_atom_of_its_element": {"Rh 4d": 0.86, "Se 4p": 0.25}}, "structure": {"cell": {"a": 11.575, "b": 5.995, "c": 5.168, "beta": 116.13}, "sites": [["Rh", "4e", 0, 0.0157, 0.25], ["Rh", "8f", 0.1133, 0.3879, 0.0941], ["Se", "8f", 0.1532, 0.2269, 0.6666]], "relaxed_in": "r²SCAN", "starting_structure": "a calculated one from the Alexandria database"}, "ground_state": {"method": "r²SCAN", "program": "our DFT code", "energy_above_hull_meV_per_atom": 110, "magnetic_order": "none"}, "notes_on_the_results": {"notes": ["Within 1.5 eV of the Fermi level the density of states, per eV and atom and averaged over about 0.1 eV, is highest (1.85) at −1.15 eV. Within 1.5 eV of the Fermi level it is lowest (0.34) at +0.40 eV."]}, "run_times": {"this_property": ["Our DFT code, r²SCAN single point with density of states (10 atoms, 392 k-points, 2,366-point k-mesh for the density of states): 44 s on 16 vCPUs (AMD EPYC)."]}}